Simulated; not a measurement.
{"formula": "BaO", "space_group": "Fm-3m", "property": "the electronic and static permittivities, Born charges and optical vibrations at Γ", "method": {"name": "the dielectric response, starting from the crystal as relaxed in HSE06", "program": "our DFT code", "run_in": "HSE06", "as_run": ["Our DFT code calculated the response to a field and the vibrations at Γ by perturbation theory in HSE06, for the relaxed crystal."], "by_quantity": ["birefringence: HSE06, of the electrons alone, at long wavelengths; in size", "refractive index: HSE06, of the electrons alone, at long wavelengths"], "in_general": "Perturbation theory gives the electronic permittivity and, except in most magnets, the Born charges. Where it can't take the ground state's functional, another stands in. Harmonic vibrations give the ions' part. Against measurements, r²SCAN's electronic permittivity was typically 5% off (HSE06's 2%), at worst 31% high or 66% low, and the top frequency 3%. Across 120 crystals, r²SCAN's static permittivity was typically 4% off below 20, and 21% above. Our DFT code gives the electrons' response and force constants. A repeat uses VASP. Our own scripts take slopes where runs give only forces or Berry phases, impose symmetry and sum rules, find the modes, and apply Gonze and Lee's formulas."}, "notes": ["Our DFT code calculated the response to a field and the vibrations at Γ by perturbation theory in HSE06, for the relaxed crystal."], "values": {"electronic_permittivity": 3.68, "static_permittivity": 67.1, "refractive_index": 1.917, "birefringence": 0, "lowest_optical_vibration_at_Γ_in_cm⁻¹": 96, "highest_vibration_at_Γ_without_the_longitudinal_shift_in_cm⁻¹": 96, "highest_vibration_at_Γ_with_the_longitudinal_shift_in_cm⁻¹": 409}, "structure": {"cell": {"a": 5.532}, "sites": [["Ba", "4a", 0, 0, 0], ["O", "4b", 0.5, 0.5, 0.5]], "relaxed_in": "HSE06", "starting_structure": "a measured one from the Crystallography Open Database"}, "notes_on_the_results": {"notes": ["Electronic permittivity ε∞, with the ions held: 3.68. Well below the gap and above the vibrations, the mean gives a refractive index of 1.917.", "Born charges in e, as means over directions: Ba +2.68, O −2.68.", "Static permittivity, with the ions free and the cell held: 67.1. The ions' part comes from the vibration at 96 cm⁻¹, whose kinetic energy is 90% O and 10% Ba.", "Optical vibrations at Γ, without the longitudinal shift, in cm⁻¹: 96* (×3). Those marked * are infrared-active. With the field that a long polar wave brings, the highest frequency in any direction is 409 cm⁻¹."]}, "run_times": {"this_calculation": ["Our DFT code, HSE06 DFPT Γ-point phonons with their ground state (2 atoms, 7×7×7 k-mesh): 25 s on 16 vCPUs (Intel Xeon).", "Our DFT code, HSE06 single point (2 atoms, 5×5×5 k-mesh): 4 s on 16 vCPUs (Intel Xeon).", "Our DFT code, HSE06 DFPT permittivity and Born charges with their ground state (2 atoms, 5×5×5 k-mesh, 6×6×6 k-mesh for the field's response in a reduced basis, 3×3×3 k-mesh for the exact exchange in that response): 16 s on 16 vCPUs (Intel Xeon).", "Together these used 12 vCPU-minutes."]}}